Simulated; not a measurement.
{"formula": "Y2O3", "space_group": "Ia-3", "property": "Seebeck coefficient against doping and temperature", "of": {"carriers": "electrons"}, "method": {"name": "Boltzmann equation at a constant relaxation time, on r²SCAN's bands with spin–orbit coupling", "program": "Our DFT code and BoltzTraP2 26.3.1", "known_error": "In our only tests with gaps over 1 eV in r²SCAN, on three oxides and TiCoSb, whose gaps reach 2.2 eV, it fell short of all 14 measured coefficients, typically by a third."}, "notes": ["BoltzTraP2 interpolated the bands from 44 k-points that symmetry leaves distinct, and misses further points near the edges by about 2 meV.", "Each mass is that of one parabolic band with as many electrons and the same conductivity or Seebeck coefficient.", "While one sign of carrier conducts, the coefficient depends on how the relaxation time changes with energy, and not on its length. The second set of values has scattering in proportion to the density of states, which in doped crystals missed measurements by more, nearly always falling short, and sometimes had the wrong sign.", "The highest power factor is sought among the dopings of 10¹⁷ to 10²¹ per cm³ that give the coefficient the carriers' own sign, and leave the Fermi level within 0.5 eV of the gap.", "Doping only moves the Fermi level in the static crystal's bands, which is crude at 10²¹ per cm³. Phonon drag and polarons are left out, and whether the crystal can be so doped or so heated isn't calculated.", "The remaining notes are on the crystal's structure and ground state.", "The gap in r²SCAN is typically 20 to 30% too narrow, by our tests."], "caution": "The crystal's structure or ground state is in some doubt; see the notes after the results.", "values": {"net_doping_per_cm3": [1e+18, 1e+19, 1e+20, 1e+21], "seebeck_coefficient_microvolt_per_K": {"300 K": [-418, -226, -76, -14], "600 K": [-510, -314, -138, -35], "900 K": [-568, -371, -186, -61]}, "seebeck_coefficient_with_scattering_by_density_of_states_microvolt_per_K": {"300 K": [-366, -179, -45, 54], "600 K": [-455, -260, -90, 47], "900 K": [-508, -311, -128, 23]}, "conductivity_over_relaxation_time_1e18_per_ohm_m_s": {"300 K": [0.049, 0.48, 4.5, 26], "600 K": [0.045, 0.45, 4.2, 23], "900 K": [0.04, 0.4, 3.7, 19]}, "fermi_level_above_the_conduction_band_bottom_eV": {"300 K": [-0.06, 0.01, 0.13, 0.47], "600 K": [-0.18, -0.05, 0.11, 0.43], "900 K": [-0.32, -0.14, 0.07, 0.38]}, "conductivity_mass_in_electron_masses": {"300 K": [0.58, 0.58, 0.63, 1.1], "600 K": [0.62, 0.63, 0.67, 1.2], "900 K": [0.7, 0.71, 0.76, 1.5]}, "seebeck_mass_in_electron_masses": {"300 K": [0.56, 0.56, 0.57, 0.46], "600 K": [0.57, 0.57, 0.58, 0.59], "900 K": [0.59, 0.59, 0.61, 0.69]}, "highest_power_factor_over_relaxation_time_1e10_W_per_m_K2_s": {"300 K": 3.0, "600 K": 8.0, "900 K": 13}, "doping_at_that_power_factor_per_cm3": {"300 K": 3e+19, "600 K": 1e+20, "900 K": 2e+20}, "seebeck_coefficient_at_that_power_factor_microvolt_per_K": {"300 K": -136, "600 K": -140, "900 K": -152}, "gap_of_these_bands_eV": 4.67}, "structure": {"cell": {"a": 10.61}, "sites": [["Y", "8a", 0, 0, 0], ["Y", "24d", 0.2825, 0, 0.25], ["O", "48e", 0.0983, 0.1408, 0.6299]], "relaxed_in": "r²SCAN", "starting_structure": "a measured one from the Crystallography Open Database"}, "ground_state": {"method": "r²SCAN", "program": "our DFT code", "energy_above_hull_meV_per_atom": 0, "magnetic_order": "none"}, "notes_on_the_results": {"notes": ["The bands have a gap of 4.67 eV, against a gap of 4.67 eV without spin–orbit coupling.", "Within 0.3 eV of their bottom, the conduction bands have minima at Γ (one valley).", "The remaining notes are on the crystal's structure and ground state.", "Only estimates put some other structures of this formula higher, so one may still be lower. They rest partly on a stored DFT result in ABINIT's r²SCAN, shifted by a fit to the scale of our DFT code's r²SCAN, and partly on structures that a learned potential relaxed, and DFT didn't."]}, "run_times": {"this_property": ["Our DFT code, r²SCAN+SOC single point with band energies, 3 runs (40 atoms, 3×3×3 k-mesh): from 2.6 min (bands at 11 k-points) to 6.5 min (bands at 45 k-points) on 16 vCPUs, summing to 12 min.", "BoltzTraP2, band interpolation and Boltzmann transport (40 atoms, 40 bands, 44 irreducible k-points): 7 s on 4 vCPUs (Intel Xeon).", "BoltzTraP2, band interpolation and search for valleys (40 atoms, 40 bands, 44 irreducible k-points): 2 s on 4 vCPUs (Intel Xeon).", "Together these used 3.2 vCPU-hours."]}}